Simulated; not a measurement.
{"formula": "ScFe6Ge6", "space_group": "P6/mmm", "property": "magnetocrystalline anisotropy and orbital moments", "method": {"name": "r²SCAN with spin–orbit coupling, in the projected form, by second variation, summed by tetrahedra, without the spins' canting", "program": "dft", "known_error": "On 20 ferromagnetic metals in our tests, given their measured structures and orders, it had the measured easy direction for 16 and the anisotropy constant within a factor of two for 10, but another order can reverse its sign. r²SCAN has no unique form for spins that can tilt. On 60 random magnets with small cells, in the DFT code but with smearing, older PAW data and coarser k-meshes, the spin–orbit part in its multicollinear form, which we trust less, differed from the projected form's by a median of 21%, and had the other sign for 6."}, "notes": ["The anisotropy is for 0 K, and includes the dipolar energy. We haven't tested the orbital moments against measurements.", "An element's sites are numbered as they come in the structure.", "The remaining notes are on the crystal's structure and ground state.", "r²SCAN can give a metal moments that are too large, or that the real one lacks, and can choose the wrong order."], "structure": {"cell": {"a": 5.065, "c": 8.101}, "sites": [["Sc", "1a", 0, 0, 0], ["Fe", "6i", 0.5, 0, 0.2491], ["Ge", "2c", "1/3", "2/3", 0], ["Ge", "2d", "1/3", "2/3", 0.5], ["Ge", "2e", 0, 0, 0.3414]], "relaxed_in": "r²SCAN", "starting_structure": "a calculated one from the Materials Project"}, "values": {"anisotropy_constant_MJ_per_m3": -0.32, "anisotropy_energy_meV_per_magnetic_atom": -0.059, "easy_plane_at_right_angles_to": "c", "direction_is_clear_of_the_k_point_error": true, "orbital_moments_μB": {"spins along c": {"Fe": 0.056, "Ge3": -0.003}, "spins along a": {"Fe": 0.056, "Ge3": 0.001}}}, "measured": ["The measured direction of the moments is along c, at low temperatures, from the magnetic susceptibility's anisotropy, on a single crystal (Lee et al., arXiv:2606.16245, 2026).", "A measured direction is that of the real order, which may not be the calculated one, and can change with temperature."], "ground_state": {"method": "r²SCAN", "program": "dft", "energy_above_hull_meV_per_atom": 0, "magnetic_order": "antiferromagnetic"}, "notes_on_the_results": {"notes": ["In the calculated order, spins are parallel out to 2.53 Å, and opposed in all of the Fe–Fe pairs at 4.04 Å and in all at 4.07 Å. The real crystal's pattern can be another.", "Spin–orbit coupling is added to the collinear state by second variation. In r²SCAN the spin moments within atomic spheres are Fe ±2.52, Ge3 ±0.04 μB.", "The spins lie in the plane at right angles to c. Along c they cost 0.059 meV per magnetic atom more, so K = −0.318 MJ/m³, to within about 0.053 from the k-points and how they are summed.", "In meV per magnetic atom, the energy along a less that along c is made of +0.051 from spin–orbit coupling in second variation with smearing, +0.004 from removing the smearing and −0.114 from the dipolar fields between the atoms (without a sample's shape). Half the change in each element's spin–orbit energy is Sc −0.001, Fe +0.111, Ge −0.060. That splits what two elements cause together equally between them, and would add up to the first part if second order were exact.", "Orbital moments are means over a site's atoms, projected on orthogonalised (Löwdin) atomic orbitals, in second variation, and positive where parallel to the atom's spin.", "The dipolar part is summed over the spin density of the run without spin–orbit coupling. It leaves out each atom's field on itself, taking an atom to be all the points that lie nearest to it. With touching spheres as the atoms, it would be −0.113 meV per magnetic atom, in place of −0.114.", "In its projected form, r²SCAN sees the spin density only along the direction that is being tested, so a tilt of the spins away from that direction has no exchange field. Symmetry lets the spins cant when they lie along some of these directions. The projected form leaves out the energy of that canting, which can exceed the whole anisotropy, and reverse its sign.", "The finest k-mesh has 8,640 points. The directions' energies are summed on it by tetrahedra, which have no smearing but converge more slowly with the k-mesh. The density, the spin and orbital moments and the elements' shares have a Gaussian smearing of 0.1 eV. The PAW data and the cutoff, of 561 eV, are the defaults of the DFT code."]}, "run_times": {"this_property": ["r²SCAN single point (13 atoms, 320 k-points, spin-polarised): 48 s on 4 vCPUs (Intel Xeon).", "NumPy and SciPy, dipolar sum over the spin density: 11 s on 4 vCPUs (Intel Xeon).", "r²SCAN single point with force-theorem magnetic anisotropy, continued from the converged state, 2 runs (13 atoms, 320 k-points, spin-polarised): 8.2 min (2,560-point k-mesh for the non-self-consistent bands) and 18 min (8,640-point k-mesh for the non-self-consistent bands) on 4 vCPUs (Intel Xeon).", "Together these used 1.8 vCPU-hours."]}}